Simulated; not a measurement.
{"material": "RuB₂ on BeTe(001)", "family": "metallic compounds on III–V and II–VI semiconductors", "design": {"semiconductor": "BeTe", "face": "(001)", "contact": "RuB2"}, "name": "RuB₂ on BeTe(001)", "semiconductor": "BeTe", "semiconductor_face": "(001)", "contact": "RuB2", "contact_structure": "relaxed from COD 1510818", "contact_space_group": "Pmmn", "spin": "none, so any magnetic order is left out", "terminating_element": null, "segregated_element": null, "method": "Periodic cells of alternating semiconductor and contact, each with two interfaces and its own orientation of the contact, which takes the strain. The learned potential PET-MAD chose each cell's endings and arrangement. Our DFT code then relaxed all but the semiconductor's middle in r²SCAN (PAW, 480 eV). A barrier joins r²SCAN's Fermi level to the bulk's HSE06 band edges through the electrostatic potential in that middle, with spin–orbit coupling in the valence edge. It and the interface energy are means of the cell's two interfaces. The interface energy is against the bulk semiconductor and the strained contact, whose strain energy is the learned potential's, at the chemical potentials given, which are in the middle of any range that is left free, and against the pure element for any added atoms. That with no reservoir has each cell at the potentials that favour it least, of those that the two crystals allow. A relaxation has settled once its forces are under 0.12 eV/Å and the next step promises under 0.03 eV, or once they are under 0.35 eV/Å and two steps have gained under 0.03 eV.", "check_against_measurements": {"summary": "This method failed its comparison with measurements on such contacts. Against 47 published barriers of cleanly laid contacts on III–V crystals, nearly all pure metals and two on an antimony-covered face, it was 0.30 eV off (root mean square), and 0.19 eV too low on average. The difference between two contacts on one crystal was 0.22 eV off, which is worse than the 0.17 eV of predicting none, though the difference between two semiconductors under one metal did beat that. These compounds, the ordered alloys and interface energies are unchecked. So these values are this method's, and aren't known to be a real contact's.", "properties": {}}, "notes": ["every interface is clean and at 0 K; the search lets the outer 3 to 4 Å of each crystal mix, which for a reactive metal can take up most or all of the contact, as that may be only 11 Å thick", "the search is short and can miss the lowest arrangement, and the barriers have no image lowering or band bending", "the k-mesh is shifted to leave out the zone's centre, so states at a band's very edge aren't sampled; a negative barrier means that the Fermi level lies in the band, and its size is rough", "VASP supplied the band edges' small steps from the k-mesh to the true extrema, and the spin–orbit shift", "the comparison with measurements above has no II–VI crystal; in a separate one, electron barriers on ZnS, ZnTe and CdTe were nearly 0.4 eV too low"], "electron_barrier_eV": 1.63, "hole_barrier_eV": 0.78, "hse06_band_gap_eV": 2.41, "interface_energy_J_per_m2": 1.73, "interface_energy_with_no_reservoir_J_per_m2": 1.97, "values_are": "means over the cells", "cells_without_a_result": 0, "barrier_standard_error_eV": 0.1, "barrier_standard_error_is": "from the difference between a cell's two interfaces", "chemical_potentials_against_the_elements_eV": {"Be": -0.47, "Te": -0.47, "Ru": -0.47, "B": -0.23}, "cells": [{"contact_face": "(001)", "contact_strains_percent": [1.6, -1.3], "area_angstrom2": 80.1, "formula": "B96Be38Ru49Te35", "electron_barrier_eV": 1.68, "hole_barrier_eV": 0.73, "interface_energy_J_per_m2": 1.72, "k_mesh": [6, 2, 1], "largest_force_eV_per_angstrom": 0.087, "relaxation_settled": true, "thickest_mixed_layer_angstrom": 0.6, "contact_atoms": 145, "contact_atoms_over_3.6_angstrom_from_the_semiconductors": 89, "structure_from_the_learned_potential": {"lattice_angstrom": [[4.002, 4.002, 0.0], [-12.007, 8.005, 0.0], [0.552, -2.604, 36.934]], "species": ["Ru", "Ru", "Ru", "Ru", "Ru", "Ru", "B", "B", "B", "B", "B", "B", "B", "B", "B", "B", "B", "B", "B", "B", "B", "B", "B", "B", "B", "B", "B", "B", "B", "B", "Ru", "Ru", "Ru", "Ru", "Ru", "Ru", "Be", "Be", "Be", "Be", "Te", "Te", "Te", "Te", "Te", "Be", "Be", "Be", "Be", "Be", "Te", "Te", "Te", "Te", "Te", "Be", "Be", "Be", "Be", "Be", "Te", "Te", "Te", "Te", "Te", "Be", "Be", "Be", "Be", "Be", "Te", "Te", "Te", "Te", "Te", "Be", "Be", "Be", "Be", "Be", "Te", "Te", "Te", "Te", "Te", "Be", "Be", "Be", "Be", "Be", "Te", "Te", "Te", "Te", "Te", "Be", "Be", "Be", "Be", "Be", "Te", "Te", "Te", "Te", "Te", "Ru", "Be", "Be", "Be", "Be", "Ru", "Ru", "Ru", "Ru", "Ru", "Ru", "B", "B", "B", "B", "B", "B", "B", "B", "B", "B", "B", "B", "B", "B", "B", "B", "B", "B", "B", "B", "B", "B", "B", "B", "Ru", "Ru", "Ru", "Ru", "Ru", "Ru", "Ru", "Ru", "Ru", "Ru", "Ru", "Ru", "B", "B", "B", "B", "B", "B", "B", "B", "B", "B", "B", "B", "B", "B", "B", "B", "B", "B", "B", "B", "B", "B", "B", "B", "Ru", "Ru", "Ru", "Ru", "Ru", "Ru", "Ru", "Ru", "Ru", "Ru", "Ru", "Ru", "B", "B", "B", "B", "B", "B", "B", "B", "B", "B", "B", "B", "B", "B", "B", "B", "B", "B", "B", "B", "B", "B", "B", "B", "Ru", "Ru", "Ru", "Ru", "Ru", "Ru"], "cartesian_positions_angstrom": [[-8.993, 8.987, -13.849], [-6.995, 11.0, -13.85], [-3.66, 7.658, -13.77], [-0.321, 4.326, -13.765], [-5.658, 5.65, -13.75], [-2.324, 2.33, -13.746], [-6.987, 8.982, -12.968], [3.012, 2.999, -12.966], [1.005, 1.0, -12.95], [-8.981, 6.979, -12.952], [-3.649, 5.652, -12.874], [-0.326, 6.33, -12.871], [-7.666, 5.65, -12.891], [-0.31, 2.329, -12.884], [-5.675, 7.678, -12.886], [1.7, 4.303, -12.88], [-1.644, 7.647, -12.847], [-2.33, 4.335, -12.847], [-9.624, 9.617, -11.884], [-6.356, 10.371, -11.888], [-7.604, 11.626, -11.862], [-8.378, 8.361, -11.865], [-6.302, 6.305, -11.757], [-1.674, 1.678, -11.752], [-3.065, 7.044, -11.729], [-0.908, 4.939, -11.724], [-5.013, 5.064, -11.714], [-2.964, 2.918, -11.708], [0.317, 3.716, -11.718], [-4.291, 8.266, -11.724], [-8.366, 6.357, -11.05], [0.394, 1.619, -11.045], [-6.412, 8.408, -11.023], [2.438, 3.572, -11.018], [-2.969, 4.998, -10.972], [-1.007, 6.989, -10.97], [-8.82, 9.265, -10.23], [-7.158, 10.718, -10.228], [-5.795, 5.85, -9.964], [-2.182, 2.158, -9.958], [-10.002, 8.001, -8.563], [-1.936, 7.935, -8.528], [-2.061, 4.08, -8.515], [-5.925, 7.818, -8.436], [1.925, 4.192, -8.441], [-3.923, 7.948, -7.107], [-0.072, 4.054, -7.101], [-7.941, 7.924, -7.078], [-0.065, 0.081, -7.081], [-4.004, 4.002, -7.066], [-0.002, 2.041, -5.66], [-8.0, 5.958, -5.662], [-8.004, 10.006, -5.722], [-0.008, 6.013, -5.641], [-3.992, 5.994, -5.641], [-6.004, 10.006, -4.245], [-2.001, 6.004, -4.245], [-6.004, 6.004, -4.245], [2.001, 2.001, -4.245], [-2.001, 2.001, -4.245], [-10.006, 8.005, -2.83], [-2.001, 8.005, -2.83], [-6.004, 8.005, -2.83], [2.001, 4.002, -2.83], [-2.001, 4.002, -2.83], [-4.002, 8.005, -1.415], [0.0, 4.002, -1.415], [-4.002, 4.002, -1.415], [-8.005, 8.005, -1.415], [4.002, 4.002, -1.415], [-8.005, 6.004, 0.0], [0.0, 6.004, 0.0], [-4.002, 6.004, 0.0], [-8.005, 10.006, 0.0], [0.0, 2.001, 0.0], [-2.001, 6.004, 1.415], [2.001, 2.001, 1.415], [-2.001, 2.001, 1.415], [-6.004, 6.004, 1.415], [-6.004, 10.006, 1.415], [-2.001, 8.005, 2.83], [2.001, 4.002, 2.83], [-2.001, 4.002, 2.83], [-6.004, 8.005, 2.83], [-10.006, 8.005, 2.83], [0.0, 4.002, 4.245], [-8.005, 8.005, 4.245], [4.002, 4.002, 4.245], [-4.002, 4.002, 4.245], [-4.002, 8.005, 4.245], [0.025, 5.993, 5.614], [-8.02, 10.014, 5.709], [-0.054, 1.998, 5.68], [-3.994, 6.007, 5.648], [-7.972, 6.004, 5.673], [-1.953, 5.906, 6.983], [-5.96, 10.056, 7.064], [1.915, 2.099, 7.112], [-5.96, 5.992, 7.125], [-2.079, 1.992, 7.179], [-1.796, 7.864, 8.413], [-5.888, 8.054, 8.45], [1.726, 4.02, 8.508], [-2.148, 4.068, 8.513], [-10.026, 8.033, 8.612], [-3.849, 7.722, 10.059], [-7.352, 10.956, 10.304], [-8.778, 9.229, 10.323], [-6.312, 5.324, 10.369], [-1.376, 3.411, 10.661], [2.336, 3.624, 11.102], [-1.207, 7.138, 11.096], [-6.441, 8.468, 11.114], [-3.092, 5.058, 11.103], [-8.434, 6.403, 11.164], [0.29, 1.677, 11.163], [-1.8, 1.752, 11.797], [0.213, 3.761, 11.828], [-3.041, 2.994, 11.818], [-1.044, 5.011, 11.849], [-5.129, 5.137, 11.904], [-4.405, 8.408, 11.916], [-6.382, 6.417, 11.925], [-3.155, 7.058, 11.913], [-9.704, 9.664, 11.948], [-6.465, 10.454, 11.959], [-8.464, 8.408, 11.985], [-7.716, 11.696, 11.983], [-0.419, 6.397, 12.949], [1.587, 4.381, 12.959], [-0.413, 2.377, 13.016], [-2.444, 4.388, 13.01], [-5.787, 7.763, 13.037], [-3.754, 5.704, 13.025], [-7.767, 5.759, 13.047], [-1.739, 7.723, 13.036], [-9.094, 7.066, 13.059], [-7.09, 9.064, 13.062], [0.913, 1.066, 13.055], [2.897, 3.066, 13.061], [-2.42, 2.38, 13.873], [-0.425, 4.391, 13.876], [-3.754, 7.744, 13.887], [-5.755, 5.741, 13.907], [-7.093, 11.065, 13.954], [-9.098, 9.069, 13.956], [-3.096, 5.053, 15.095], [-6.437, 8.396, 15.125], [2.235, 3.729, 15.11], [-1.093, 7.058, 15.09], [-8.437, 6.395, 15.12], [0.237, 1.727, 15.11], [-3.079, 3.038, 15.937], [-6.414, 6.376, 15.96], [-9.76, 9.723, 15.979], [-1.078, 5.042, 15.938], [-4.411, 8.376, 15.958], [-7.759, 11.723, 15.977], [-1.78, 1.74, 15.946], [-5.107, 5.067, 15.95], [-8.447, 8.409, 15.982], [0.221, 3.744, 15.946], [-3.107, 7.069, 15.948], [-6.446, 10.409, 15.982], [-2.442, 4.405, 17.059], [-5.774, 7.739, 17.069], [2.883, 3.084, 17.076], [-0.441, 6.407, 17.057], [-7.777, 5.737, 17.068], [0.883, 1.081, 17.077], [-0.418, 2.382, 17.07], [-3.74, 5.705, 17.06], [-7.084, 9.048, 17.08], [1.582, 4.384, 17.07], [-1.74, 7.704, 17.058], [-9.085, 7.047, 17.078], [-2.431, 2.396, 17.913], [-5.756, 5.72, 17.909], [-9.103, 9.069, 17.925], [-0.43, 4.397, 17.913], [-3.754, 7.721, 17.909], [-7.102, 11.07, 17.925], [-3.093, 5.048, 19.145], [-6.436, 8.392, 19.132], [2.226, 3.732, 19.152], [-1.092, 7.05, 19.144], [-8.438, 6.391, 19.131], [0.224, 1.731, 19.153], [-3.082, 3.036, 20.005], [-6.413, 6.368, 19.973], [-9.764, 9.721, 19.992], [-1.08, 5.039, 20.003], [-4.411, 8.369, 19.974], [-7.764, 11.721, 19.993], [-1.785, 1.739, 20.006], [-5.108, 5.061, 19.983], [-8.456, 8.412, 19.981], [0.216, 3.742, 20.009], [-3.106, 7.064, 19.984], [-6.455, 10.414, 19.982], [-2.445, 4.404, 21.117], [-5.776, 7.733, 21.07], [2.88, 3.08, 21.113], [-0.447, 6.405, 21.118], [-7.776, 5.731, 21.068], [0.882, 1.077, 21.108], [-0.422, 2.378, 21.123], [-3.748, 5.704, 21.103], [-7.094, 9.052, 21.071], [1.582, 4.38, 21.124], [-1.744, 7.703, 21.107], [-9.094, 7.05, 21.073], [-2.432, 2.39, 21.976], [-5.763, 5.723, 21.933], [-9.104, 9.064, 21.938], [-0.433, 4.395, 21.977], [-3.762, 7.723, 21.939], [-7.103, 11.066, 21.944]]}, "structure_relaxed_in_r2scan": {"lattice_angstrom": [[4.002, 4.002, 0.0], [-12.007, 8.005, 0.0], [0.562, -2.598, 36.918]], "species": ["Ru", "Ru", "Ru", "Ru", "Ru", "Ru", "B", "B", "B", "B", "B", "B", "B", "B", "B", "B", "B", "B", "B", "B", "B", "B", "B", "B", "B", "B", "B", "B", "B", "B", "Ru", "Ru", "Ru", "Ru", "Ru", "Ru", "Be", "Be", "Be", "Be", "Te", "Te", "Te", "Te", "Te", "Be", "Be", "Be", "Be", "Be", "Te", "Te", "Te", "Te", "Te", "Be", "Be", "Be", "Be", "Be", "Te", "Te", "Te", "Te", "Te", "Be", "Be", "Be", "Be", "Be", "Te", "Te", "Te", "Te", "Te", "Be", "Be", "Be", "Be", "Be", "Te", "Te", "Te", "Te", "Te", "Be", "Be", "Be", "Be", "Be", "Te", "Te", "Te", "Te", "Te", "Be", "Be", "Be", "Be", "Be", "Te", "Te", "Te", "Te", "Te", "Ru", "Be", "Be", "Be", "Be", "Ru", "Ru", "Ru", "Ru", "Ru", "Ru", "B", "B", "B", "B", "B", "B", "B", "B", "B", "B", "B", "B", "B", "B", "B", "B", "B", "B", "B", "B", "B", "B", "B", "B", "Ru", "Ru", "Ru", "Ru", "Ru", "Ru", "Ru", "Ru", "Ru", "Ru", "Ru", "Ru", "B", "B", "B", "B", "B", "B", "B", "B", "B", "B", "B", "B", "B", "B", "B", "B", "B", "B", "B", "B", "B", "B", "B", "B", "Ru", "Ru", "Ru", "Ru", "Ru", "Ru", "Ru", "Ru", "Ru", "Ru", "Ru", "Ru", "B", "B", "B", "B", "B", "B", "B", "B", "B", "B", "B", "B", "B", "B", "B", "B", "B", "B", "B", "B", "B", "B", "B", "B", "Ru", "Ru", "Ru", "Ru", "Ru", "Ru"], "cartesian_positions_angstrom": [[-8.988, 8.984, -13.834], [-7.0, 11.006, -13.834], [-3.664, 7.655, -13.747], [-0.316, 4.33, -13.744], [-5.656, 5.646, -13.732], [-2.327, 2.337, -13.728], [-6.999, 8.99, -12.954], [3.018, 2.993, -12.951], [1.002, 1.003, -12.932], [-8.985, 6.978, -12.935], [-3.645, 5.65, -12.881], [-0.337, 6.333, -12.879], [-7.681, 5.645, -12.882], [-0.302, 2.336, -12.878], [-5.676, 7.681, -12.872], [1.694, 4.303, -12.866], [-1.649, 7.642, -12.847], [-2.333, 4.342, -12.847], [-9.628, 9.593, -11.861], [-6.36, 10.396, -11.86], [-7.589, 11.629, -11.837], [-8.399, 8.358, -11.837], [-6.305, 6.307, -11.758], [-1.679, 1.676, -11.752], [-3.058, 7.035, -11.727], [-0.924, 4.949, -11.726], [-5.02, 5.051, -11.709], [-2.965, 2.931, -11.708], [0.32, 3.729, -11.703], [-4.302, 8.255, -11.707], [-8.358, 6.321, -11.039], [0.374, 1.657, -11.036], [-6.421, 8.418, -11.008], [2.44, 3.565, -11.006], [-2.986, 5.01, -10.968], [-0.998, 6.975, -10.967], [-8.791, 9.284, -10.214], [-7.198, 10.707, -10.214], [-5.78, 5.892, -9.964], [-2.207, 2.115, -9.961], [-10.006, 8.002, -8.537], [-1.926, 7.941, -8.533], [-2.068, 4.068, -8.527], [-5.922, 7.869, -8.434], [1.931, 4.14, -8.437], [-3.916, 7.952, -7.112], [-0.075, 4.054, -7.114], [-7.946, 7.924, -7.07], [-0.055, 0.08, -7.066], [-4.0, 4.002, -7.068], [-0.01, 2.048, -5.66], [-7.992, 5.958, -5.66], [-8.004, 10.004, -5.711], [-0.008, 6.012, -5.647], [-3.992, 5.993, -5.647], [-6.004, 10.006, -4.245], [-2.001, 6.004, -4.245], [-6.004, 6.004, -4.245], [2.001, 2.001, -4.245], [-2.001, 2.001, -4.245], [-10.006, 8.005, -2.83], [-2.001, 8.005, -2.83], [-6.004, 8.005, -2.83], [2.001, 4.002, -2.83], [-2.001, 4.002, -2.83], [-4.002, 8.005, -1.415], [0.0, 4.002, -1.415], [-4.002, 4.002, -1.415], [-8.005, 8.005, -1.415], [4.002, 4.002, -1.415], [-8.005, 6.004, 0.0], [0.0, 6.004, 0.0], [-4.002, 6.004, 0.0], [-8.005, 10.006, 0.0], [0.0, 2.001, 0.0], [-2.001, 6.004, 1.415], [2.001, 2.001, 1.415], [-2.001, 2.001, 1.415], [-6.004, 6.004, 1.415], [-6.004, 10.006, 1.415], [-2.001, 8.005, 2.83], [2.001, 4.002, 2.83], [-2.001, 4.002, 2.83], [-6.004, 8.005, 2.83], [-10.006, 8.005, 2.83], [0.0, 4.002, 4.245], [-8.005, 8.005, 4.245], [4.002, 4.002, 4.245], [-4.002, 4.002, 4.245], [-4.002, 8.005, 4.245], [0.022, 5.992, 5.617], [-8.018, 10.009, 5.707], [-0.049, 1.999, 5.682], [-3.992, 6.001, 5.654], [-7.963, 6.006, 5.68], [-1.953, 5.883, 6.987], [-5.959, 10.059, 7.06], [1.927, 2.082, 7.103], [-5.957, 5.969, 7.121], [-2.07, 1.972, 7.165], [-1.8, 7.833, 8.411], [-5.894, 8.061, 8.472], [1.759, 4.006, 8.504], [-2.106, 4.038, 8.503], [-10.02, 8.02, 8.616], [-3.848, 7.785, 10.066], [-7.384, 10.927, 10.301], [-8.771, 9.278, 10.325], [-6.298, 5.33, 10.39], [-1.398, 3.422, 10.669], [2.355, 3.61, 11.09], [-1.224, 7.142, 11.104], [-6.433, 8.472, 11.111], [-3.086, 5.056, 11.097], [-8.418, 6.392, 11.166], [0.263, 1.692, 11.148], [-1.813, 1.754, 11.78], [0.211, 3.762, 11.809], [-3.056, 3.001, 11.804], [-1.047, 5.019, 11.826], [-5.145, 5.151, 11.908], [-4.428, 8.417, 11.953], [-6.38, 6.408, 11.93], [-3.17, 7.066, 11.925], [-9.706, 9.653, 11.947], [-6.462, 10.474, 11.94], [-8.485, 8.408, 11.966], [-7.698, 11.696, 11.974], [-0.424, 6.404, 12.936], [1.582, 4.384, 12.929], [-0.412, 2.371, 13.015], [-2.45, 4.392, 13.013], [-5.793, 7.764, 13.047], [-3.754, 5.704, 13.024], [-7.772, 5.769, 13.058], [-1.745, 7.722, 13.042], [-9.095, 7.076, 13.058], [-7.101, 9.069, 13.057], [0.909, 1.068, 13.046], [2.901, 3.062, 13.056], [-2.43, 2.374, 13.854], [-0.428, 4.402, 13.848], [-3.764, 7.748, 13.901], [-5.757, 5.752, 13.901], [-7.085, 11.06, 13.947], [-9.097, 9.074, 13.953], [-3.088, 5.049, 15.1], [-6.441, 8.396, 15.124], [2.243, 3.727, 15.102], [-1.1, 7.068, 15.097], [-8.44, 6.396, 15.125], [0.238, 1.73, 15.107], [-3.083, 3.036, 15.93], [-6.418, 6.377, 15.961], [-9.762, 9.727, 15.972], [-1.074, 5.047, 15.931], [-4.419, 8.381, 15.959], [-7.763, 11.728, 15.969], [-1.783, 1.741, 15.934], [-5.104, 5.072, 15.949], [-8.448, 8.413, 15.979], [0.225, 3.748, 15.936], [-3.104, 7.068, 15.948], [-6.448, 10.412, 15.98], [-2.435, 4.398, 17.055], [-5.773, 7.736, 17.066], [2.886, 3.081, 17.068], [-0.434, 6.401, 17.052], [-7.774, 5.733, 17.066], [0.885, 1.08, 17.072], [-0.425, 2.39, 17.057], [-3.745, 5.708, 17.056], [-7.093, 9.055, 17.074], [1.576, 4.391, 17.056], [-1.746, 7.712, 17.058], [-9.094, 7.055, 17.076], [-2.431, 2.394, 17.91], [-5.76, 5.721, 17.91], [-9.106, 9.07, 17.924], [-0.431, 4.397, 17.91], [-3.759, 7.723, 17.911], [-7.107, 11.071, 17.923], [-3.091, 5.051, 19.138], [-6.434, 8.396, 19.126], [2.232, 3.733, 19.144], [-1.092, 7.054, 19.138], [-8.434, 6.395, 19.125], [0.231, 1.731, 19.144], [-3.084, 3.044, 19.998], [-6.416, 6.378, 19.973], [-9.768, 9.729, 19.994], [-1.085, 5.046, 19.994], [-4.416, 8.377, 19.972], [-7.766, 11.729, 19.994], [-1.776, 1.739, 19.996], [-5.101, 5.062, 19.986], [-8.449, 8.41, 19.981], [0.222, 3.741, 20.0], [-3.102, 7.062, 19.986], [-6.448, 10.413, 19.979], [-2.444, 4.406, 21.114], [-5.773, 7.734, 21.069], [2.886, 3.079, 21.11], [-0.445, 6.406, 21.113], [-7.774, 5.733, 21.067], [0.885, 1.079, 21.109], [-0.418, 2.379, 21.117], [-3.746, 5.706, 21.102], [-7.092, 9.054, 21.07], [1.585, 4.382, 21.117], [-1.746, 7.708, 21.104], [-9.093, 7.053, 21.072], [-2.433, 2.388, 21.958], [-5.766, 5.726, 21.928], [-9.102, 9.062, 21.934], [-0.431, 4.397, 21.959], [-3.766, 7.727, 21.93], [-7.101, 11.063, 21.935]]}}, {"contact_face": "(001)", "contact_strains_percent": [4.0, -3.6], "area_angstrom2": 80.1, "formula": "B96Be44Ru50Te40", "electron_barrier_eV": 1.53, "hole_barrier_eV": 0.88, "interface_energy_J_per_m2": 1.7, "rough_electron_barriers_at_the_semiconductors_upper_and_lower_faces_from_the_field_in_its_middle_eV": [1.24, 1.82], "k_mesh": [4, 4, 1], "largest_force_eV_per_angstrom": 0.075, "relaxation_settled": true, "thickest_mixed_layer_angstrom": 0.7, "contact_atoms": 146, "contact_atoms_over_3.6_angstrom_from_the_semiconductors": 84, "structure_from_the_learned_potential": {"lattice_angstrom": [[4.002, 8.005, 0.0], [-8.005, 4.002, 0.0], [-1.984, 3.581, 39.646]], "species": ["Ru", "Ru", "Ru", "Ru", "Ru", "Ru", "B", "B", "B", "B", "B", "B", "B", "B", "B", "B", "B", "B", "B", "B", "B", "B", "B", "B", "B", "B", "B", "B", "B", "B", "Ru", "Ru", "Ru", "Ru", "Ru", "Ru", "Be", "Be", "Be", "Be", "Be", "Ru", "Te", "Te", "Be", "Te", "Te", "Te", "Be", "Be", "Be", "Be", "Te", "Te", "Te", "Te", "Te", "Be", "Be", "Be", "Be", "Be", "Te", "Te", "Te", "Te", "Te", "Be", "Be", "Be", "Be", "Be", "Te", "Te", "Te", "Te", "Te", "Be", "Be", "Be", "Be", "Be", "Te", "Te", "Te", "Te", "Te", "Be", "Be", "Be", "Be", "Be", "Te", "Te", "Te", "Te", "Te", "Be", "Be", "Be", "Be", "Be", "Te", "Te", "Te", "Te", "Te", "Be", "Be", "Be", "Be", "Be", "Te", "Te", "Te", "Te", "Te", "Ru", "Be", "Be", "Be", "Be", "Ru", "Ru", "Ru", "Ru", "Ru", "Ru", "B", "B", "B", "B", "B", "B", "B", "B", "B", "B", "B", "B", "B", "B", "B", "B", "B", "B", "B", "B", "B", "B", "B", "B", "Ru", "Ru", "Ru", "Ru", "Ru", "Ru", "Ru", "Ru", "Ru", "Ru", "Ru", "Ru", "B", "B", "B", "B", "B", "B", "B", "B", "B", "B", "B", "B", "B", "B", "B", "B", "B", "B", "B", "B", "B", "B", "B", "B", "Ru", "Ru", "Ru", "Ru", "Ru", "Ru", "Ru", "Ru", "Ru", "Ru", "Ru", "Ru", "B", "B", "B", "B", "B", "B", "B", "B", "B", "B", "B", "B", "B", "B", "B", "B", "B", "B", "B", "B", "B", "B", "B", "B", "Ru", "Ru", "Ru", "Ru", "Ru", "Ru"], "cartesian_positions_angstrom": [[-3.363, 10.781, -16.654], [-4.705, 8.109, -16.644], [-6.023, 5.439, -16.624], [-0.691, 6.118, -16.612], [-2.038, 3.445, -16.607], [0.639, 8.763, -16.602], [0.104, 0.688, -15.769], [-4.159, 6.188, -15.75], [1.454, 3.384, -15.739], [-5.508, 3.494, -15.732], [-1.511, 1.507, -15.723], [-2.865, 8.866, -15.724], [2.806, 6.031, -15.717], [-1.223, 8.039, -15.709], [-2.544, 5.379, -15.714], [-0.175, 4.189, -15.704], [1.171, 6.849, -15.702], [-3.886, 2.685, -15.702], [-6.824, 5.833, -14.7], [-4.14, 11.198, -14.669], [-5.217, 5.018, -14.663], [-3.935, 7.72, -14.659], [-2.604, 10.408, -14.653], [-5.492, 8.485, -14.648], [0.113, 5.71, -14.612], [-1.277, 3.086, -14.581], [-1.47, 6.505, -14.578], [-0.15, 9.148, -14.569], [-2.799, 3.844, -14.555], [1.421, 8.374, -14.54], [-2.093, 8.476, -13.833], [-0.619, 1.159, -13.816], [2.037, 6.414, -13.815], [-3.411, 5.789, -13.794], [0.645, 3.685, -13.777], [-4.736, 3.131, -13.775], [-2.718, 2.062, -13.458], [-0.059, 7.376, -13.337], [-1.242, 5.011, -13.259], [-3.124, 11.328, -12.987], [-4.852, 7.744, -12.926], [-6.027, 5.453, -12.756], [-0.11, 2.321, -11.47], [-4.05, 9.689, -11.456], [-5.332, 4.051, -11.067], [-0.055, 6.109, -11.274], [-0.034, 10.004, -11.245], [-3.922, 6.021, -11.172], [1.986, 5.918, -9.86], [-1.99, 2.106, -9.847], [-2.104, 9.826, -9.816], [-1.933, 6.023, -9.726], [-6.025, 3.923, -8.617], [2.024, 8.02, -8.566], [-6.019, 7.934, -8.536], [-1.968, 4.013, -8.406], [-2.019, 7.964, -8.355], [-4.051, 3.982, -7.11], [-8.006, 4.006, -7.126], [0.091, 4.013, -7.054], [0.044, 8.01, -7.047], [-4.109, 8.018, -7.053], [0.005, 10.013, -5.66], [-4.026, 5.987, -5.669], [-4.005, 10.028, -5.665], [0.011, 1.986, -5.672], [0.016, 6.009, -5.644], [2.001, 6.004, -4.245], [-2.001, 2.001, -4.245], [-2.001, 6.004, -4.245], [-2.001, 10.006, -4.245], [-6.004, 6.004, -4.245], [2.001, 8.005, -2.83], [-2.001, 4.002, -2.83], [-2.001, 8.005, -2.83], [-6.004, 4.002, -2.83], [-6.004, 8.005, -2.83], [-4.002, 8.005, -1.415], [0.0, 0.0, -1.415], [0.0, 4.002, -1.415], [0.0, 8.005, -1.415], [-4.002, 4.002, -1.415], [-4.002, 10.006, 0.0], [0.0, 2.001, 0.0], [0.0, 6.004, 0.0], [0.0, 10.006, 0.0], [-4.002, 6.004, 0.0], [-2.001, 6.004, 1.415], [-2.001, 10.006, 1.415], [-6.004, 6.004, 1.415], [2.001, 6.004, 1.415], [-2.001, 2.001, 1.415], [-2.001, 8.005, 2.83], [-6.004, 4.002, 2.83], [-6.004, 8.005, 2.83], [2.001, 8.005, 2.83], [-2.001, 4.002, 2.83], [0.0, 4.002, 4.245], [0.0, 8.005, 4.245], [-4.002, 4.002, 4.245], [-4.002, 8.005, 4.245], [4.002, 8.005, 4.245], [-0.043, 5.977, 5.708], [-0.006, 10.004, 5.625], [-3.958, 6.028, 5.708], [-4.028, 9.987, 5.658], [0.026, 2.018, 5.659], [-2.014, 2.035, 7.015], [-2.0, 9.968, 7.029], [1.966, 5.936, 7.064], [-5.97, 6.076, 7.065], [-1.999, 6.001, 7.24], [1.966, 7.978, 8.326], [-5.97, 4.034, 8.335], [-1.933, 3.868, 8.557], [-2.086, 8.123, 8.568], [-6.001, 8.011, 8.788], [-0.004, 0.021, 9.961], [-5.036, 9.869, 10.222], [1.023, 2.173, 10.225], [-0.727, 8.484, 10.52], [-3.289, 3.547, 10.519], [-4.057, 7.068, 10.968], [1.431, 7.694, 10.982], [0.051, 4.98, 10.972], [-5.441, 4.348, 10.985], [-1.296, 2.36, 11.013], [-2.711, 9.69, 11.015], [-4.764, 2.395, 11.709], [-3.242, 1.646, 11.709], [-3.461, 5.083, 11.757], [-0.545, 6.962, 11.761], [-1.906, 4.313, 11.787], [-2.102, 7.734, 11.789], [-5.894, 6.299, 11.835], [1.888, 5.746, 11.834], [-4.569, 8.96, 11.852], [0.563, 3.087, 11.852], [-0.794, 0.458, 11.865], [-3.216, 11.591, 11.866], [-0.835, 5.441, 12.843], [-3.175, 6.608, 12.841], [0.521, 8.087, 12.885], [-4.53, 3.96, 12.887], [-4.82, 7.428, 12.892], [0.812, 4.62, 12.893], [-2.158, 2.783, 12.904], [-1.85, 9.265, 12.906], [-3.487, 10.08, 12.935], [-0.522, 1.966, 12.935], [-6.146, 4.772, 12.939], [2.137, 7.276, 12.937], [-4.004, 2.022, 13.772], [-2.678, 4.708, 13.797], [-1.329, 7.344, 13.798], [-0.003, 0.022, 13.81], [1.34, 2.7, 13.826], [2.659, 5.349, 13.826], [-2.674, 9.69, 14.986], [1.329, 7.69, 14.988], [-4.005, 7.027, 14.972], [-0.008, 5.022, 14.972], [-5.344, 4.358, 14.989], [-1.339, 2.359, 14.985], [-0.816, 0.428, 15.87], [-4.815, 2.426, 15.847], [1.849, 5.762, 15.867], [-2.148, 7.76, 15.852], [0.518, 3.098, 15.866], [-3.485, 5.098, 15.853], [-7.198, 3.615, 15.871], [-3.2, 1.617, 15.846], [-4.529, 8.95, 15.867], [-0.528, 6.95, 15.854], [-5.86, 6.285, 15.868], [-1.865, 4.288, 15.851], [2.136, 7.288, 16.939], [-1.862, 9.287, 16.937], [0.8, 4.62, 16.934], [-3.198, 6.621, 16.932], [-0.532, 1.952, 16.938], [-4.532, 3.95, 16.938], [-3.479, 10.096, 16.943], [0.518, 8.098, 16.937], [-4.812, 7.428, 16.937], [-0.815, 5.428, 16.932], [-6.148, 4.759, 16.944], [-2.151, 2.762, 16.935], [-0.004, 0.023, 17.817], [-4.005, 2.025, 17.807], [2.665, 5.359, 17.813], [-1.338, 7.36, 17.809], [1.332, 2.692, 17.814], [-2.672, 4.694, 17.807], [-2.676, 9.692, 19.019], [1.325, 7.69, 19.013], [-4.012, 7.024, 19.018], [-0.008, 5.021, 19.012], [-5.346, 4.354, 19.021], [-1.342, 2.354, 19.011], [-0.815, 0.423, 19.89], [-4.817, 2.424, 19.892], [1.854, 5.759, 19.887], [-2.153, 7.762, 19.89], [0.522, 3.09, 19.889], [-3.488, 5.095, 19.886], [-7.202, 3.616, 19.896], [-3.203, 1.615, 19.887], [-4.531, 8.951, 19.89], [-0.536, 6.951, 19.887], [-5.866, 6.281, 19.894], [-1.868, 4.286, 19.883], [2.137, 7.285, 20.96], [-1.864, 9.288, 20.974], [0.806, 4.615, 20.958], [-3.203, 6.619, 20.974], [-0.529, 1.947, 20.957], [-4.536, 3.948, 20.976], [-3.483, 10.099, 20.974], [0.512, 8.097, 20.96], [-4.821, 7.428, 20.976], [-0.817, 5.428, 20.96], [-6.153, 4.756, 20.98], [-2.156, 2.761, 20.955], [-0.011, 0.023, 21.849], [-4.003, 2.022, 21.848], [2.665, 5.362, 21.838], [-1.342, 7.359, 21.842], [1.328, 2.686, 21.844], [-2.674, 4.692, 21.834]]}, "structure_relaxed_in_r2scan": {"lattice_angstrom": [[4.002, 8.005, 0.0], [-8.005, 4.002, 0.0], [-1.978, 3.601, 39.67]], "species": ["Ru", "Ru", "Ru", "Ru", "Ru", "Ru", "B", "B", "B", "B", "B", "B", "B", "B", "B", "B", "B", "B", "B", "B", "B", "B", "B", "B", "B", "B", "B", "B", "B", "B", "Ru", "Ru", "Ru", "Ru", "Ru", "Ru", "Be", "Be", "Be", "Be", "Be", "Ru", "Te", "Te", "Be", "Te", "Te", "Te", "Be", "Be", "Be", "Be", "Te", "Te", "Te", "Te", "Te", "Be", "Be", "Be", "Be", "Be", "Te", "Te", "Te", "Te", "Te", "Be", "Be", "Be", "Be", "Be", "Te", "Te", "Te", "Te", "Te", "Be", "Be", "Be", "Be", "Be", "Te", "Te", "Te", "Te", "Te", "Be", "Be", "Be", "Be", "Be", "Te", "Te", "Te", "Te", "Te", "Be", "Be", "Be", "Be", "Be", "Te", "Te", "Te", "Te", "Te", "Be", "Be", "Be", "Be", "Be", "Te", "Te", "Te", "Te", "Te", "Ru", "Be", "Be", "Be", "Be", "Ru", "Ru", "Ru", "Ru", "Ru", "Ru", "B", "B", "B", "B", "B", "B", "B", "B", "B", "B", "B", "B", "B", "B", "B", "B", "B", "B", "B", "B", "B", "B", "B", "B", "Ru", "Ru", "Ru", "Ru", "Ru", "Ru", "Ru", "Ru", "Ru", "Ru", "Ru", "Ru", "B", "B", "B", "B", "B", "B", "B", "B", "B", "B", "B", "B", "B", "B", "B", "B", "B", "B", "B", "B", "B", "B", "B", "B", "Ru", "Ru", "Ru", "Ru", "Ru", "Ru", "Ru", "Ru", "Ru", "Ru", "Ru", "Ru", "B", "B", "B", "B", "B", "B", "B", "B", "B", "B", "B", "B", "B", "B", "B", "B", "B", "B", "B", "B", "B", "B", "B", "B", "Ru", "Ru", "Ru", "Ru", "Ru", "Ru"], "cartesian_positions_angstrom": [[-3.363, 10.768, -16.682], [-4.709, 8.086, -16.681], [-6.022, 5.418, -16.66], [-0.682, 6.108, -16.624], [-2.038, 3.416, -16.628], [0.639, 8.745, -16.617], [0.109, 0.659, -15.806], [-4.158, 6.175, -15.788], [1.461, 3.37, -15.776], [-5.518, 3.475, -15.756], [-1.516, 1.481, -15.759], [-2.877, 8.856, -15.748], [2.813, 6.006, -15.737], [-1.223, 8.022, -15.731], [-2.532, 5.348, -15.737], [-0.186, 4.171, -15.739], [1.172, 6.836, -15.718], [-3.883, 2.67, -15.736], [-6.821, 5.829, -14.729], [-4.144, 11.169, -14.674], [-5.219, 5.004, -14.698], [-3.924, 7.729, -14.681], [-2.618, 10.373, -14.651], [-5.487, 8.46, -14.664], [0.111, 5.691, -14.592], [-1.282, 3.069, -14.596], [-1.45, 6.484, -14.562], [-0.137, 9.127, -14.547], [-2.78, 3.796, -14.55], [1.406, 8.363, -14.51], [-2.073, 8.435, -13.875], [-0.61, 1.131, -13.857], [2.022, 6.39, -13.833], [-3.412, 5.747, -13.836], [0.633, 3.684, -13.83], [-4.718, 3.133, -13.802], [-2.654, 2.113, -13.437], [-0.047, 7.427, -13.288], [-1.177, 5.129, -13.15], [-3.101, 11.319, -13.001], [-4.825, 7.757, -12.968], [-6.011, 5.474, -12.781], [-0.167, 2.306, -11.535], [-4.078, 9.698, -11.427], [-5.356, 4.056, -11.085], [-0.047, 6.208, -11.181], [-0.062, 10.012, -11.238], [-3.842, 5.92, -11.23], [1.999, 5.949, -9.848], [-2.04, 2.104, -9.825], [-2.131, 9.838, -9.811], [-1.923, 6.061, -9.674], [-6.038, 3.942, -8.598], [2.018, 8.038, -8.529], [-6.016, 7.946, -8.531], [-1.969, 4.024, -8.397], [-2.041, 7.991, -8.326], [-4.054, 3.982, -7.107], [-8.009, 4.015, -7.107], [0.092, 4.019, -7.053], [0.036, 8.017, -7.038], [-4.122, 8.025, -7.037], [0.005, 10.017, -5.65], [-4.029, 5.989, -5.662], [-4.011, 10.032, -5.65], [0.013, 1.999, -5.661], [0.012, 6.013, -5.638], [2.001, 6.004, -4.245], [-2.001, 2.001, -4.245], [-2.001, 6.004, -4.245], [-2.001, 10.006, -4.245], [-6.004, 6.004, -4.245], [2.001, 8.005, -2.83], [-2.001, 4.002, -2.83], [-2.001, 8.005, -2.83], [-6.004, 4.002, -2.83], [-6.004, 8.005, -2.83], [-4.002, 8.005, -1.415], [0.0, 0.0, -1.415], [0.0, 4.002, -1.415], [0.0, 8.005, -1.415], [-4.002, 4.002, -1.415], [-4.002, 10.006, 0.0], [0.0, 2.001, 0.0], [0.0, 6.004, 0.0], [0.0, 10.006, 0.0], [-4.002, 6.004, 0.0], [-2.001, 6.004, 1.415], [-2.001, 10.006, 1.415], [-6.004, 6.004, 1.415], [2.001, 6.004, 1.415], [-2.001, 2.001, 1.415], [-2.001, 8.005, 2.83], [-6.004, 4.002, 2.83], [-6.004, 8.005, 2.83], [2.001, 8.005, 2.83], [-2.001, 4.002, 2.83], [0.0, 4.002, 4.245], [0.0, 8.005, 4.245], [-4.002, 4.002, 4.245], [-4.002, 8.005, 4.245], [4.002, 8.005, 4.245], [-0.036, 5.978, 5.698], [-0.003, 10.007, 5.636], [-3.967, 6.032, 5.699], [-4.022, 9.998, 5.655], [0.017, 2.012, 5.655], [-1.999, 2.034, 7.036], [-2.009, 9.98, 7.041], [1.978, 5.975, 7.047], [-5.982, 6.042, 7.046], [-2.001, 6.006, 7.204], [1.942, 7.994, 8.356], [-5.949, 4.026, 8.359], [-1.867, 3.916, 8.553], [-2.146, 8.095, 8.557], [-6.006, 8.015, 8.789], [-0.004, 0.014, 9.994], [-5.015, 9.883, 10.248], [1.005, 2.153, 10.249], [-0.733, 8.419, 10.494], [-3.279, 3.613, 10.496], [-4.069, 7.087, 10.944], [1.431, 7.705, 10.984], [0.061, 4.956, 10.946], [-5.44, 4.336, 10.985], [-1.305, 2.352, 11.012], [-2.703, 9.69, 11.013], [-4.749, 2.381, 11.669], [-3.262, 1.655, 11.668], [-3.451, 5.098, 11.738], [-0.557, 6.944, 11.741], [-1.91, 4.322, 11.781], [-2.1, 7.719, 11.782], [-5.891, 6.306, 11.838], [1.884, 5.736, 11.838], [-4.583, 8.96, 11.857], [0.575, 3.081, 11.857], [-0.793, 0.459, 11.883], [-3.216, 11.582, 11.884], [-0.824, 5.431, 12.85], [-3.186, 6.611, 12.85], [0.514, 8.084, 12.895], [-4.523, 3.959, 12.895], [-4.819, 7.42, 12.9], [0.81, 4.621, 12.9], [-2.166, 2.783, 12.914], [-1.842, 9.259, 12.915], [-3.481, 10.073, 12.946], [-0.528, 1.969, 12.946], [-6.145, 4.772, 12.953], [2.136, 7.27, 12.952], [-4.005, 2.019, 13.771], [-2.678, 4.712, 13.79], [-1.331, 7.33, 13.79], [-0.004, 0.017, 13.829], [1.341, 2.698, 13.832], [2.655, 5.342, 13.832], [-2.67, 9.692, 14.985], [1.335, 7.69, 14.986], [-4.007, 7.025, 14.976], [-0.003, 5.017, 14.976], [-5.345, 4.353, 14.987], [-1.338, 2.351, 14.984], [-0.821, 0.428, 15.876], [-4.817, 2.426, 15.847], [1.846, 5.762, 15.867], [-2.147, 7.76, 15.848], [0.513, 3.093, 15.867], [-3.489, 5.095, 15.851], [-7.189, 3.609, 15.877], [-3.197, 1.614, 15.846], [-4.521, 8.948, 15.868], [-0.522, 6.949, 15.851], [-5.854, 6.281, 15.869], [-1.864, 4.284, 15.846], [2.143, 7.284, 16.946], [-1.853, 9.28, 16.942], [0.806, 4.614, 16.938], [-3.191, 6.616, 16.935], [-0.526, 1.946, 16.945], [-4.522, 3.944, 16.943], [-3.482, 10.096, 16.949], [0.511, 8.1, 16.939], [-4.814, 7.428, 16.942], [-0.821, 5.428, 16.931], [-6.151, 4.758, 16.951], [-2.158, 2.764, 16.937], [-0.004, 0.018, 17.82], [-4.006, 2.019, 17.809], [2.666, 5.356, 17.813], [-1.337, 7.354, 17.808], [1.329, 2.686, 17.814], [-2.672, 4.689, 17.806], [-2.671, 9.69, 19.022], [1.328, 7.689, 19.015], [-4.009, 7.022, 19.019], [-0.002, 5.02, 19.011], [-5.341, 4.353, 19.024], [-1.336, 2.354, 19.013], [-0.816, 0.425, 19.89], [-4.823, 2.428, 19.894], [1.853, 5.76, 19.884], [-2.158, 7.764, 19.889], [0.519, 3.092, 19.887], [-3.492, 5.097, 19.886], [-7.19, 3.611, 19.898], [-3.195, 1.614, 19.885], [-4.52, 8.947, 19.891], [-0.53, 6.948, 19.882], [-5.858, 6.278, 19.896], [-1.861, 4.284, 19.877], [2.148, 7.283, 20.962], [-1.858, 9.284, 20.983], [0.813, 4.611, 20.958], [-3.196, 6.615, 20.976], [-0.521, 1.942, 20.961], [-4.529, 3.947, 20.984], [-3.482, 10.098, 20.983], [0.509, 8.101, 20.959], [-4.819, 7.429, 20.977], [-0.819, 5.43, 20.958], [-6.152, 4.756, 20.989], [-2.157, 2.761, 20.957], [-0.008, 0.018, 21.853], [-4.002, 2.019, 21.853], [2.663, 5.355, 21.843], [-1.338, 7.354, 21.846], [1.328, 2.688, 21.852], [-2.67, 4.686, 21.836]]}}, {"contact_face": "(001)", "contact_strains_percent": [4.0, -0.8], "area_angstrom2": 96.1, "formula": "B112Be48Ru57Te42", "electron_barrier_eV": 1.68, "hole_barrier_eV": 0.73, "interface_energy_J_per_m2": 1.76, "rough_electron_barriers_at_the_semiconductors_upper_and_lower_faces_from_the_field_in_its_middle_eV": [1.62, 1.74], "k_mesh": [6, 2, 1], "largest_force_eV_per_angstrom": 0.05, "relaxation_settled": true, "thickest_mixed_layer_angstrom": 0.6, "contact_atoms": 169, "contact_atoms_over_3.6_angstrom_from_the_semiconductors": 91, "structure_from_the_learned_potential": {"lattice_angstrom": [[4.002, 4.002, 0.0], [-12.007, 12.007, 0.0], [6.888, -4.402, 36.779]], "species": ["Ru", "Ru", "Ru", "Ru", "Ru", "Ru", "Ru", "B", "B", "B", "B", "B", "B", "B", "B", "B", "B", "B", "B", "B", "B", "B", "B", "B", "B", "B", "B", "B", "B", "B", "B", "B", "B", "B", "B", "Ru", "Ru", "Ru", "Ru", "Ru", "Ru", "Ru", "Be", "Be", "Be", "Be", "Be", "Be", "Ru", "Te", "Te", "Te", "Te", "Te", "Te", "Be", "Be", "Be", "Be", "Be", "Be", "Te", "Te", "Te", "Te", "Te", "Te", "Be", "Be", "Be", "Be", "Be", "Be", "Te", "Te", "Te", "Te", "Te", "Te", "Be", "Be", "Be", "Be", "Be", "Be", "Te", "Te", "Te", "Te", "Te", "Te", "Be", "Be", "Be", "Be", "Be", "Be", "Te", "Te", "Te", "Te", "Te", "Te", "Be", "Be", "Be", "Be", "Be", "Be", "Te", "Te", "Te", "Te", "Te", "Te", "Be", "Be", "Be", "Be", "Be", "Be", "Te", "Te", "Te", "Te", "Te", "Te", "Be", "Be", "Be", "Be", "Be", "Be", "Ru", "Ru", "Ru", "Ru", "Ru", "Ru", "Ru", "B", "B", "B", "B", "B", "B", "B", "B", "B", "B", "B", "B", "B", "B", "B", "B", "B", "B", "B", "B", "B", "B", "B", "B", "B", "B", "B", "B", "Ru", "Ru", "Ru", "Ru", "Ru", "Ru", "Ru", "Ru", "Ru", "Ru", "Ru", "Ru", "Ru", "Ru", "B", "B", "B", "B", "B", "B", "B", "B", "B", "B", "B", "B", "B", "B", "B", "B", "B", "B", "B", "B", "B", "B", "B", "B", "B", "B", "B", "B", "Ru", "Ru", "Ru", "Ru", "Ru", "Ru", "Ru", "Ru", "Ru", "Ru", "Ru", "Ru", "Ru", "Ru", "B", "B", "B", "B", "B", "B", "B", "B", "B", "B", "B", "B", "B", "B", "B", "B", "B", "B", "B", "B", "B", "B", "B", "B", "B", "B", "B", "B", "Ru", "Ru", "Ru", "Ru", "Ru", "Ru", "Ru"], "cartesian_positions_angstrom": [[-2.094, 3.803, -13.881], [-6.633, 9.532, -13.877], [-3.765, 8.972, -13.858], [-8.395, 14.65, -13.866], [-0.923, 8.412, -13.85], [0.747, 3.203, -13.858], [-9.512, 10.1, -13.859], [-8.384, 8.43, -13.017], [-10.639, 11.743, -13.007], [2.502, 4.309, -13.002], [-0.335, 4.886, -13.001], [0.155, 6.722, -12.996], [-7.733, 11.185, -12.998], [-2.676, 7.311, -12.974], [-6.008, 6.08, -12.986], [-1.005, 2.118, -12.993], [-7.28, 13.003, -12.993], [-3.173, 5.494, -12.973], [-10.168, 13.545, -12.979], [-5.506, 7.881, -12.959], [-4.869, 10.61, -12.965], [-6.872, 8.659, -11.91], [-5.763, 13.22, -11.911], [-9.218, 10.984, -11.902], [-8.197, 15.533, -11.889], [-1.86, 4.684, -11.895], [-6.392, 10.366, -11.88], [-2.321, 2.915, -11.883], [-8.639, 13.777, -11.867], [-3.545, 9.859, -11.838], [0.943, 4.056, -11.834], [-1.12, 7.568, -11.81], [-3.975, 8.142, -11.812], [-4.696, 5.283, -11.792], [0.506, 2.332, -11.8], [-0.096, 5.796, -11.14], [-4.692, 11.607, -11.118], [2.715, 5.185, -11.107], [-2.892, 6.429, -11.082], [-5.805, 7.002, -11.087], [-7.484, 12.075, -11.079], [-10.354, 12.575, -11.078], [-3.345, 4.084, -10.638], [-2.402, 8.751, -10.636], [2.024, 2.908, -10.582], [-0.9, 3.51, -10.585], [-7.602, 14.514, -10.372], [-7.073, 9.564, -10.198], [-9.481, 10.088, -10.005], [-6.018, 8.095, -8.53], [-5.942, 11.956, -8.559], [2.095, 4.112, -8.51], [-2.138, 7.907, -8.49], [-1.99, 4.154, -8.479], [-10.01, 12.072, -8.387], [-0.071, 7.968, -7.136], [-7.966, 12.011, -7.088], [0.037, 4.027, -7.106], [-4.059, 8.04, -7.09], [-7.922, 7.94, -7.069], [4.001, 3.997, -7.04], [-8.005, 9.99, -5.683], [-7.987, 13.999, -5.649], [-4.033, 5.988, -5.693], [-4.005, 9.996, -5.633], [0.01, 2.028, -5.668], [0.008, 6.005, -5.671], [-2.001, 10.006, -4.245], [-6.004, 10.006, -4.245], [2.001, 6.004, -4.245], [-2.001, 6.004, -4.245], [-6.004, 14.008, -4.245], [2.001, 2.001, -4.245], [-6.004, 8.005, -2.83], [-6.004, 12.007, -2.83], [-2.001, 4.002, -2.83], [-2.001, 8.005, -2.83], [-10.006, 12.007, -2.83], [2.001, 4.002, -2.83], [0.0, 8.005, -1.415], [-4.002, 8.005, -1.415], [4.002, 4.002, -1.415], [0.0, 4.002, -1.415], [-4.002, 12.007, -1.415], [-8.005, 12.007, -1.415], [-4.002, 6.004, 0.0], [-4.002, 10.006, 0.0], [0.0, 2.001, 0.0], [0.0, 6.004, 0.0], [-8.005, 10.006, 0.0], [-8.005, 14.008, 0.0], [2.001, 6.004, 1.415], [-2.001, 6.004, 1.415], [-6.004, 14.008, 1.415], [2.001, 2.001, 1.415], [-2.001, 10.006, 1.415], [-6.004, 10.006, 1.415], [-2.001, 4.002, 2.83], [-2.001, 8.005, 2.83], [-10.006, 12.007, 2.83], [2.001, 4.002, 2.83], [-6.004, 8.005, 2.83], [-6.004, 12.007, 2.83], [4.002, 4.002, 4.245], [0.0, 4.002, 4.245], [-4.002, 12.007, 4.245], [-8.005, 12.007, 4.245], [0.0, 8.005, 4.245], [-4.002, 8.005, 4.245], [-0.034, 2.025, 5.671], [-0.035, 5.99, 5.658], [-7.973, 9.98, 5.672], [-8.007, 14.008, 5.689], [-4.004, 6.0, 5.66], [-3.972, 10.019, 5.659], [1.946, 5.971, 7.052], [-5.956, 10.039, 7.056], [-2.027, 5.937, 7.077], [-5.984, 6.052, 7.078], [-5.966, 13.982, 7.109], [1.956, 2.032, 7.116], [-9.997, 12.007, 8.324], [-2.007, 7.996, 8.453], [1.814, 4.084, 8.583], [-5.877, 8.059, 8.569], [-5.831, 11.922, 8.604], [-2.125, 3.94, 8.591], [-3.856, 8.266, 9.988], [-0.17, 7.703, 9.994], [-7.404, 9.008, 10.339], [-0.626, 2.936, 10.376], [-6.552, 13.679, 10.564], [-9.529, 14.29, 10.562], [0.291, 5.143, 10.951], [-10.046, 11.986, 10.963], [-4.372, 10.826, 10.962], [-7.163, 11.396, 10.967], [-2.601, 5.685, 10.943], [3.082, 4.564, 10.969], [-5.491, 6.279, 10.943], [-8.944, 10.252, 11.679], [0.857, 1.707, 11.678], [-7.826, 14.85, 11.688], [-8.26, 13.119, 11.691], [-0.788, 6.844, 11.689], [-3.295, 9.126, 11.693], [-1.934, 2.307, 11.723], [-6.152, 9.655, 11.725], [1.314, 3.422, 11.739], [-4.372, 4.591, 11.712], [-3.711, 7.374, 11.714], [-5.401, 12.541, 11.751], [-1.477, 4.026, 11.768], [-6.609, 7.937, 11.769], [-2.345, 6.63, 12.8], [-1.737, 9.337, 12.8], [0.529, 6.07, 12.821], [-4.61, 9.895, 12.826], [-5.247, 7.167, 12.82], [-2.836, 4.797, 12.819], [0.036, 4.248, 12.855], [2.882, 3.656, 12.864], [-6.964, 12.307, 12.864], [-9.806, 12.889, 12.868], [-10.286, 11.083, 12.869], [-4.117, 11.719, 12.859], [-7.452, 10.494, 12.865], [-0.634, 1.468, 12.867], [-0.603, 7.712, 13.698], [-3.477, 8.252, 13.699], [-8.043, 13.985, 13.727], [1.108, 2.553, 13.734], [-9.19, 9.411, 13.738], [-1.741, 3.146, 13.74], [-6.342, 8.816, 13.74], [-5.49, 6.257, 14.89], [-2.605, 5.703, 14.89], [-4.358, 10.823, 14.91], [-10.051, 11.986, 14.93], [-7.209, 11.402, 14.924], [3.117, 4.563, 14.924], [0.266, 5.142, 14.908], [-3.243, 9.16, 15.752], [-4.372, 4.601, 15.748], [-6.107, 9.731, 15.773], [-7.806, 14.888, 15.773], [-8.96, 10.308, 15.778], [1.353, 3.462, 15.77], [-1.503, 4.042, 15.766], [-3.722, 7.357, 15.749], [-0.848, 6.8, 15.75], [-6.59, 7.917, 15.767], [-8.29, 13.083, 15.773], [-5.442, 12.5, 15.772], [0.869, 1.655, 15.777], [-1.986, 2.228, 15.771], [-5.242, 7.157, 16.845], [-2.373, 6.601, 16.843], [-4.105, 11.728, 16.858], [-9.808, 12.89, 16.872], [-6.958, 12.309, 16.866], [-0.652, 1.461, 16.87], [0.493, 6.039, 16.857], [-4.581, 9.923, 16.86], [-1.717, 9.36, 16.844], [-7.437, 10.5, 16.87], [2.871, 3.656, 16.868], [-10.289, 11.082, 16.874], [0.016, 4.234, 16.856], [-2.851, 4.8, 16.844], [-3.478, 8.256, 17.702], [-0.612, 7.7, 17.701], [-6.341, 8.822, 17.712], [-8.048, 13.986, 17.721], [-9.198, 9.4, 17.719], [1.107, 2.561, 17.719], [-1.751, 3.135, 17.711], [-5.487, 6.258, 18.917], [-2.619, 5.695, 18.915], [-4.345, 10.83, 18.926], [-10.048, 11.99, 18.937], [-7.198, 11.409, 18.929], [3.11, 4.561, 18.933], [0.248, 5.131, 18.921], [-3.245, 9.159, 19.77], [-4.381, 4.593, 19.77], [-6.105, 9.73, 19.775], [-7.804, 14.893, 19.788], [-8.959, 10.31, 19.781], [1.349, 3.462, 19.782], [-1.514, 4.029, 19.776], [-3.725, 7.356, 19.77], [-0.857, 6.794, 19.769], [-6.586, 7.924, 19.778], [-8.286, 13.088, 19.787], [-5.436, 12.505, 19.782], [0.87, 1.658, 19.786], [-1.992, 2.225, 19.776], [-5.247, 7.157, 20.866], [-2.379, 6.597, 20.858], [-4.104, 11.73, 20.876], [-9.803, 12.895, 20.883], [-6.955, 12.316, 20.872], [-0.648, 1.462, 20.879], [0.49, 6.034, 20.864], [-4.584, 9.924, 20.87], [-1.726, 9.354, 20.864], [-7.438, 10.5, 20.868], [2.872, 3.659, 20.881], [-10.287, 11.088, 20.886], [0.01, 4.226, 20.866], [-2.858, 4.79, 20.861], [-3.486, 8.252, 21.718], [-0.617, 7.692, 21.721], [-6.341, 8.825, 21.723], [-8.043, 13.992, 21.738], [-9.193, 9.405, 21.728], [1.111, 2.565, 21.733], [-1.754, 3.127, 21.725]]}, "structure_relaxed_in_r2scan": {"lattice_angstrom": [[4.002, 4.002, 0.0], [-12.007, 12.007, 0.0], [6.918, -4.4, 36.772]], "species": ["Ru", "Ru", "Ru", "Ru", "Ru", "Ru", "Ru", "B", "B", "B", "B", "B", "B", "B", "B", "B", "B", "B", "B", "B", "B", "B", "B", "B", "B", "B", "B", "B", "B", "B", "B", "B", "B", "B", "B", "Ru", "Ru", "Ru", "Ru", "Ru", "Ru", "Ru", "Be", "Be", "Be", "Be", "Be", "Be", "Ru", "Te", "Te", "Te", "Te", "Te", "Te", "Be", "Be", "Be", "Be", "Be", "Be", "Te", "Te", "Te", "Te", "Te", "Te", "Be", "Be", "Be", "Be", "Be", "Be", "Te", "Te", "Te", "Te", "Te", "Te", "Be", "Be", "Be", "Be", "Be", "Be", "Te", "Te", "Te", "Te", "Te", "Te", "Be", "Be", "Be", "Be", "Be", "Be", "Te", "Te", "Te", "Te", "Te", "Te", "Be", "Be", "Be", "Be", "Be", "Be", "Te", "Te", "Te", "Te", "Te", "Te", "Be", "Be", "Be", "Be", "Be", "Be", "Te", "Te", "Te", "Te", "Te", "Te", "Be", "Be", "Be", "Be", "Be", "Be", "Ru", "Ru", "Ru", "Ru", "Ru", "Ru", "Ru", "B", "B", "B", "B", "B", "B", "B", "B", "B", "B", "B", "B", "B", "B", "B", "B", "B", "B", "B", "B", "B", "B", "B", "B", "B", "B", "B", "B", "Ru", "Ru", "Ru", "Ru", "Ru", "Ru", "Ru", "Ru", "Ru", "Ru", "Ru", "Ru", "Ru", "Ru", "B", "B", "B", "B", "B", "B", "B", "B", "B", "B", "B", "B", "B", "B", "B", "B", "B", "B", "B", "B", "B", "B", "B", "B", "B", "B", "B", "B", "Ru", "Ru", "Ru", "Ru", "Ru", "Ru", "Ru", "Ru", "Ru", "Ru", "Ru", "Ru", "Ru", "Ru", "B", "B", "B", "B", "B", "B", "B", "B", "B", "B", "B", "B", "B", "B", "B", "B", "B", "B", "B", "B", "B", "B", "B", "B", "B", "B", "B", "B", "Ru", "Ru", "Ru", "Ru", "Ru", "Ru", "Ru"], "cartesian_positions_angstrom": [[-2.13, 3.815, -13.851], [-6.643, 9.527, -13.884], [-3.771, 8.985, -13.845], [-8.427, 14.641, -13.875], [-0.943, 8.429, -13.826], [0.704, 3.19, -13.846], [-9.531, 10.1, -13.899], [-8.419, 8.44, -13.027], [-10.672, 11.741, -13.02], [2.472, 4.298, -13.004], [-0.351, 4.883, -12.982], [0.132, 6.733, -12.985], [-7.756, 11.176, -13.025], [-2.699, 7.316, -12.985], [-6.018, 6.097, -12.98], [-1.029, 2.114, -12.987], [-7.307, 13.002, -13.022], [-3.195, 5.504, -12.96], [-10.209, 13.542, -12.973], [-5.523, 7.897, -12.953], [-4.885, 10.607, -12.958], [-6.897, 8.676, -11.924], [-5.813, 13.215, -11.948], [-9.236, 10.971, -11.934], [-8.239, 15.488, -11.883], [-1.878, 4.675, -11.847], [-6.416, 10.357, -11.881], [-2.34, 2.945, -11.844], [-8.659, 13.778, -11.874], [-3.577, 9.886, -11.824], [0.909, 4.013, -11.793], [-1.149, 7.602, -11.782], [-3.988, 8.151, -11.819], [-4.732, 5.302, -11.755], [0.482, 2.348, -11.743], [-0.111, 5.823, -11.149], [-4.715, 11.624, -11.123], [2.684, 5.174, -11.13], [-2.9, 6.451, -11.084], [-5.832, 7.034, -11.069], [-7.515, 12.07, -11.134], [-10.388, 12.558, -11.075], [-3.308, 4.113, -10.555], [-2.456, 8.767, -10.625], [1.979, 2.896, -10.568], [-0.899, 3.468, -10.562], [-7.65, 14.48, -10.378], [-7.159, 9.532, -10.216], [-9.533, 10.084, -10.04], [-6.02, 8.062, -8.53], [-5.849, 11.98, -8.514], [2.142, 4.145, -8.521], [-2.156, 7.795, -8.516], [-1.97, 3.981, -8.397], [-9.988, 12.09, -8.412], [-0.084, 7.96, -7.133], [-7.919, 12.026, -7.11], [0.094, 4.036, -7.096], [-4.057, 8.021, -7.092], [-7.902, 7.954, -7.038], [4.039, 4.011, -7.031], [-7.988, 10.01, -5.68], [-7.98, 14.004, -5.654], [-4.047, 5.98, -5.695], [-3.999, 9.983, -5.634], [0.026, 2.029, -5.658], [0.004, 6.004, -5.66], [-2.001, 10.006, -4.245], [-6.004, 10.006, -4.245], [2.001, 6.004, -4.245], [-2.001, 6.004, -4.245], [-6.004, 14.008, -4.245], [2.001, 2.001, -4.245], [-6.004, 8.005, -2.83], [-6.004, 12.007, -2.83], [-2.001, 4.002, -2.83], [-2.001, 8.005, -2.83], [-10.006, 12.007, -2.83], [2.001, 4.002, -2.83], [0.0, 8.005, -1.415], [-4.002, 8.005, -1.415], [4.002, 4.002, -1.415], [0.0, 4.002, -1.415], [-4.002, 12.007, -1.415], [-8.005, 12.007, -1.415], [-4.002, 6.004, 0.0], [-4.002, 10.006, 0.0], [0.0, 2.001, 0.0], [0.0, 6.004, 0.0], [-8.005, 10.006, 0.0], [-8.005, 14.008, 0.0], [2.001, 6.004, 1.415], [-2.001, 6.004, 1.415], [-6.004, 14.008, 1.415], [2.001, 2.001, 1.415], [-2.001, 10.006, 1.415], [-6.004, 10.006, 1.415], [-2.001, 4.002, 2.83], [-2.001, 8.005, 2.83], [-10.006, 12.007, 2.83], [2.001, 4.002, 2.83], [-6.004, 8.005, 2.83], [-6.004, 12.007, 2.83], [4.002, 4.002, 4.245], [0.0, 4.002, 4.245], [-4.002, 12.007, 4.245], [-8.005, 12.007, 4.245], [0.0, 8.005, 4.245], [-4.002, 8.005, 4.245], [-0.025, 2.03, 5.673], [-0.036, 5.995, 5.652], [-7.986, 9.976, 5.674], [-8.008, 14.007, 5.692], [-4.006, 6.003, 5.656], [-3.975, 10.016, 5.652], [1.946, 5.997, 7.042], [-5.959, 10.012, 7.043], [-2.029, 5.966, 7.077], [-5.987, 6.037, 7.076], [-5.973, 13.962, 7.122], [1.963, 2.05, 7.125], [-10.002, 12.007, 8.346], [-2.01, 8.005, 8.473], [1.807, 4.137, 8.603], [-5.877, 8.023, 8.537], [-5.832, 11.867, 8.621], [-2.148, 3.983, 8.547], [-3.889, 8.328, 10.004], [-0.146, 7.638, 10.012], [-7.413, 9.019, 10.34], [-0.635, 2.938, 10.363], [-6.551, 13.686, 10.574], [-9.525, 14.287, 10.576], [0.275, 5.162, 10.961], [-10.043, 11.985, 10.987], [-4.356, 10.81, 10.968], [-7.157, 11.388, 10.983], [-2.596, 5.694, 10.926], [3.079, 4.577, 10.983], [-5.492, 6.272, 10.924], [-8.947, 10.214, 11.639], [0.865, 1.75, 11.633], [-7.835, 14.825, 11.659], [-8.248, 13.149, 11.662], [-0.772, 6.859, 11.697], [-3.311, 9.113, 11.7], [-1.933, 2.341, 11.696], [-6.152, 9.625, 11.702], [1.297, 3.406, 11.715], [-4.372, 4.608, 11.707], [-3.712, 7.358, 11.706], [-5.383, 12.561, 11.729], [-1.472, 4.024, 11.758], [-6.614, 7.941, 11.758], [-2.339, 6.629, 12.798], [-1.744, 9.34, 12.798], [0.533, 6.07, 12.825], [-4.615, 9.898, 12.83], [-5.265, 7.16, 12.816], [-2.82, 4.806, 12.816], [0.054, 4.247, 12.855], [2.89, 3.654, 12.866], [-6.972, 12.314, 12.868], [-9.808, 12.896, 12.866], [-10.282, 11.08, 12.868], [-4.137, 11.721, 12.86], [-7.455, 10.493, 12.866], [-0.63, 1.472, 12.865], [-0.61, 7.73, 13.685], [-3.473, 8.238, 13.685], [-8.044, 13.989, 13.735], [1.111, 2.555, 13.741], [-9.194, 9.414, 13.746], [-1.747, 3.148, 13.73], [-6.338, 8.815, 13.732], [-5.499, 6.262, 14.886], [-2.594, 5.702, 14.884], [-4.364, 10.83, 14.914], [-10.045, 11.988, 14.934], [-7.205, 11.408, 14.929], [3.122, 4.56, 14.927], [0.279, 5.139, 14.908], [-3.25, 9.166, 15.742], [-4.37, 4.61, 15.738], [-6.11, 9.738, 15.768], [-7.801, 14.891, 15.772], [-8.96, 10.314, 15.779], [1.36, 3.464, 15.766], [-1.493, 4.044, 15.76], [-3.723, 7.354, 15.74], [-0.839, 6.799, 15.739], [-6.596, 7.921, 15.765], [-8.288, 13.088, 15.773], [-5.443, 12.505, 15.771], [0.875, 1.655, 15.775], [-1.977, 2.228, 15.764], [-5.247, 7.17, 16.836], [-2.37, 6.613, 16.829], [-4.106, 11.741, 16.855], [-9.803, 12.904, 16.869], [-6.958, 12.323, 16.866], [-0.648, 1.473, 16.862], [0.5, 6.051, 16.846], [-4.586, 9.916, 16.852], [-1.722, 9.352, 16.832], [-7.437, 10.495, 16.866], [2.876, 3.648, 16.865], [-10.288, 11.073, 16.87], [0.02, 4.226, 16.847], [-2.848, 4.791, 16.83], [-3.478, 8.257, 17.694], [-0.612, 7.705, 17.69], [-6.338, 8.827, 17.714], [-8.044, 13.99, 17.73], [-9.193, 9.405, 17.727], [1.108, 2.565, 17.723], [-1.752, 3.139, 17.708], [-5.492, 6.26, 18.902], [-2.616, 5.697, 18.894], [-4.35, 10.832, 18.917], [-10.042, 11.991, 18.931], [-7.198, 11.413, 18.925], [3.12, 4.564, 18.925], [0.258, 5.132, 18.907], [-3.254, 9.17, 19.764], [-4.383, 4.608, 19.756], [-6.108, 9.746, 19.776], [-7.797, 14.908, 19.794], [-8.954, 10.325, 19.79], [1.359, 3.476, 19.782], [-1.509, 4.045, 19.763], [-3.73, 7.348, 19.757], [-0.854, 6.786, 19.755], [-6.593, 7.918, 19.776], [-8.279, 13.081, 19.791], [-5.435, 12.497, 19.79], [0.879, 1.65, 19.784], [-1.984, 2.22, 19.772], [-5.259, 7.16, 20.856], [-2.378, 6.604, 20.838], [-4.107, 11.731, 20.883], [-9.793, 12.899, 20.884], [-6.95, 12.319, 20.878], [-0.646, 1.472, 20.877], [0.496, 6.044, 20.849], [-4.589, 9.925, 20.869], [-1.737, 9.353, 20.847], [-7.435, 10.505, 20.876], [2.88, 3.665, 20.884], [-10.277, 11.092, 20.896], [0.018, 4.224, 20.854], [-2.864, 4.788, 20.841], [-3.494, 8.243, 21.7], [-0.629, 7.696, 21.697], [-6.337, 8.827, 21.713], [-8.034, 13.998, 21.732], [-9.184, 9.41, 21.73], [1.115, 2.566, 21.72], [-1.754, 3.148, 21.705]]}}], "notes_on_the_results": {"notes": ["the search could add or remove atoms at the chemical potentials given, as if from a reservoir, and the interface energy includes what that gained; had the two crystals been their only source, with pure elements left over, the same cells would give 1.97 J/m², or less if those elements reacted in turn"]}, "run_times": ["structure search with the learned potential PET-MAD, 7 runs (109 to 259 atoms): 588 to 1,430 s each on 16 vCPUs (AMD EPYC, Intel Xeon).", "r²SCAN relaxation in our DFT code, 3 runs (218 to 259 atoms): 177 to 376 s each on 16 vCPUs (AMD EPYC).", "r²SCAN single point in our DFT code (218 atoms): 1,777 s on 16 vCPUs (Intel Xeon).", "r²SCAN single point in our DFT code, 2 runs (230 to 259 atoms): 315 to 349 s each on 60 vCPUs (AMD EPYC, Intel Xeon)."]}